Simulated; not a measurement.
{"material": "Hf0.5Zr0.5O2 with Sc on 6.25% of the cation sites and compensating vacancies on 1.56% of the O sites, as a (111) film at -1% biaxial strain", "series": ["Hf0.5Zr0.5O2 with 2 X on cation sites and 1 anion vacancy, in a cell of 32 formula units, as a (111) film at -1% strain: the element X changes", "Hf0.5Zr0.5O2 with 2 Sc on cation sites and 1 anion vacancy, in a cell of 32 formula units, as a (111) film: the strain changes", "Fluorite oxides with 2 Sc on cation sites and 1 anion vacancy, in a cell of 32 formula units, as a (111) film at -1% strain: the host changes"], "method": "Plane-wave PAW DFT in our DFT code, with static nuclei, in a neutral periodic cell of 32 formula units, Hf15Zr15Sc2O63. Structures were searched with the learned potential PET-MAD, which also proposed the steps, and relaxed on r²SCAN+rVV10's forces at the k-point (¼, ¼, ¼). Values in r²SCAN, PBEsol and LDA are each relaxed again in that functional, on its own lattice, and HSE06's are single points on the r²SCAN+rVV10 structures. Energies, gaps and charges are taken on four k-points that include Γ, after a search for lower electronic states, which also tries spin in the main method, and in the others if the gap is narrow. A gap is between the last filled and the first empty level there, a defect's included. The smooth cutoff is centred at 570 eV, or 510 eV in HSE06. The film is a bulk cell with no surfaces, whose plane is held at this strain from the same composition's stress-free polar phase (positive is tensile). It can stretch and shear out of that plane. The polar phase's long axis is a, its polar and spacer layers alternate along b, and its polar axis is c. Space groups are those of the pure oxides. The starting state was tested for a plateau by relaxing its atoms further, towards 0.001 eV/Å, and then its cell if they moved, and any fall of over 0.5 meV per formula unit was kept. The reversed states and any minimum on a route weren't tested so. The cations are in one fixed quasi-random arrangement. VASP 6.6.1 repeated the r²SCAN+rVV10 points at (¼, ¼, ¼) and 600 eV. Coordinations are Hoppe's effective ones, with their weighted bond lengths. The dopants' and vacancies' sites aren't searched again in the reversed state, so it can differ in energy. Uniform reversal is a climbing elastic band on which the rows of anions along c are held in step, as is the ions' net shift along a and b. The atoms are otherwise free. A barrier is its top over the starting state. That top wasn't tested for a second unstable direction, so a lower way may lie beside it. The polarisation is half the charge that a reversal moves along c, by Berry phases. Those phases, and the images' and the reversed state's energies, are at (¼, ¼, ¼). The steepest slope is the field along c at which the band's own path would run downhill throughout. Nothing is relaxed in a field, so it only estimates the intrinsic coercive field. Real films switch by nuclei and moving walls, at lower fields. The free path holds no atoms, and its barrier depends on the cell's size. It was searched with PET-MAD, on which its way between the saddles rests. The other methods have only the saddle that is highest in the main one.", "known_errors": ["The checks against measurements give mean differences, for r²SCAN+rVV10 unless another method is named. Our marks were set beforehand. A value's is in brackets, and changes between compositions or stresses have to be within 50% of their size, with 80% going the right way.", "The polarisation by the tetragonal route, against spontaneous ones inferred from Y-doped HfO2 films: 12% off on 3 values (mark 20%). This met our marks.", "That polarisation, against √3 times the remanent one of (111) HfO2 films with Ce, Y or Zr: 2.1 times as large on 5 values (mark 20%); the changes are 46% off; 2 of 2 go the right way. This missed our marks. A remanent value counts only the part of a film that is polar and switches.", "The steepest slope of a uniform reversal's energy against its polarisation, on the route where it's least, against the coercive fields along c of (111) HfO2 films with Ce, Y or Zr: 7.7 times as large on 5 values (mark 50%). This missed our marks. Films switch by nuclei and moving walls.", "Barriers have no measured values. Other dopants weren't checked, nor the effects of vacancies or strain.", "VASP's r²SCAN+rVV10 differs by 4% on 22 barriers (of 74 meV per formula unit on average).", "In undoped crystals, on 24 barriers (of 106 meV per formula unit on average), the differences from the RPA are 5% for r²SCAN+rVV10, 7% for r²SCAN, 5% for PBEsol, 9% for LDA and 12% for HSE06.", "The free path is searched twice, the second time harder, and the lower sound one is kept. ", "Our DFT code warns that the Berry phases' mesh is coarse, but 2×2×4 k-points changed 15 polarisations by 0.3% at most.", "Another quasi-random arrangement of the dopants changed 48 uniform barriers by 11% on average, and 37 meV per formula unit at most."], "doubts": ["Some of these results are doubtful; see the notes after them."], "starting_state": {"r²SCAN+rVV10": {"a_b_c_A": [5.214, 5.018, 5.066], "angles_deg": [89.2, 89.2, 89.4], "volume_per_cation_site_A3": 33.13, "by_element": {"Sc": {"coordination": 6.3, "bond_A": 2.131, "bader_charge_e": 2.11}, "Hf": {"coordination": 6.7, "bond_A": 2.123, "bader_charge_e": 2.72}, "Zr": {"coordination": 6.7, "bond_A": 2.135, "bader_charge_e": 2.69}, "O": {"coordination": 3.4, "bond_A": 2.128, "bader_charge_e": -1.35}}, "mean_anion_shifts_from_fluorite_A": {"tetragonal_along_a": 0.337, "polar_along_c": 0.278, "antipolar_along_c": 0.275}, "mean_stress_in_the_plane_GPa": -3.9}, "gap_eV": {"r²SCAN+rVV10": 3.87, "HSE06": 5.02}}, "uniform_reversal": {"by the tetragonal structure": {"motion": "The threefold oxygens go back through their fluorite sites, and the same layers end polar.", "barrier_meV_per_formula_unit": {"r²SCAN+rVV10": 47.3, "r²SCAN": 44.9, "PBEsol": 44.7, "LDA": 40.5, "HSE06": 41.4, "r²SCAN+rVV10 in VASP": 48.9}, "polarisation_uC_per_cm2": {"r²SCAN+rVV10": 52.0, "r²SCAN": 50.3, "PBEsol": 52.4, "LDA": 54.2}, "steepest_slope_as_a_field_there_and_back_MV_per_cm": {"r²SCAN+rVV10": [11.7, 10.8], "r²SCAN": [12.3, 10.4], "PBEsol": [12.3, 11.1], "LDA": [10.8, 10.3]}, "reversed_state's_energy_meV_per_formula_unit": {"r²SCAN+rVV10": 5.5, "r²SCAN": 5.7, "PBEsol": 5.0, "LDA": 4.9}, "r²SCAN+rVV10": {"tetragonal_minimum": "yes", "polarisation_normal_to_the_film_uC_per_cm2": 30.6, "anions'_mean_travel_against_the_cations_A": 0.556, "effective_charge_of_an_anion_over_that_travel_e": -1.96, "images": {"charge_switched_uC_per_cm2": [0.0, 6.5, 13.2, 20.2, 27.6, 37.7, 46.6, 59.4, 73.0, 80.7, 88.8, 96.7, 103.9], "energy_meV_per_formula_unit": [0.0, 7.0, 22.5, 36.8, 41.8, 35.7, 30.8, 39.9, 47.4, 43.9, 31.0, 13.7, 5.5], "largest_force_left_eV_per_A": 0.05}}, "top": {"r²SCAN+rVV10": {"a_b_c_A": [5.221, 5.059, 5.062], "angles_deg": [88.8, 89.2, 88.9], "volume_per_cation_site_A3": 33.41, "by_element": {"Sc": {"coordination": 6.0, "bond_A": 2.118, "bader_charge_e": 2.12}, "Hf": {"coordination": 6.4, "bond_A": 2.12, "bader_charge_e": 2.73}, "Zr": {"coordination": 6.4, "bond_A": 2.131, "bader_charge_e": 2.69}, "O": {"coordination": 3.3, "bond_A": 2.126, "bader_charge_e": -1.36}}, "mean_anion_shifts_from_fluorite_A": {"tetragonal_along_a": 0.291, "polar_along_c": -0.108, "antipolar_along_c": -0.099}, "mean_stress_in_the_plane_GPa": -2.0}, "gap_eV": {"r²SCAN+rVV10": 4.33, "HSE06": 5.48}}}, "with the layers changing roles": {"motion": "The spacer layers turn polar as the polar ones turn into spacers. Halfway is the Pbcn structure, or the tetragonal one where the antipolar shift vanishes.", "barrier_meV_per_formula_unit": {"r²SCAN+rVV10": 54.8, "r²SCAN": 54.1, "PBEsol": 52.1, "LDA": 49.8, "HSE06": 51.2, "r²SCAN+rVV10 in VASP": 56.5}, "polarisation_uC_per_cm2": {"r²SCAN+rVV10": 52.8, "r²SCAN": 50.8, "PBEsol": 52.9, "LDA": 54.7}, "steepest_slope_as_a_field_there_and_back_MV_per_cm": {"r²SCAN+rVV10": [11.6, 10.8], "r²SCAN": [11.4, 10.5], "PBEsol": [11.3, 10.1], "LDA": [10.8, 9.9]}, "reversed_state's_energy_meV_per_formula_unit": {"r²SCAN+rVV10": 15.4, "r²SCAN": 15.5, "PBEsol": 16.4, "LDA": 17.6}, "antipolar_shift_near_halfway_A": {"r²SCAN+rVV10": 0.0, "r²SCAN": 0.0, "PBEsol": 0.0, "LDA": 0.0}, "r²SCAN+rVV10": {"polarisation_normal_to_the_film_uC_per_cm2": 31.0, "anions'_mean_travel_against_the_cations_A": 0.564, "effective_charge_of_an_anion_over_that_travel_e": -1.96, "images": {"charge_switched_uC_per_cm2": [0.0, 6.7, 12.9, 19.0, 24.9, 31.2, 38.9, 50.9, 65.2, 77.5, 87.3, 96.4, 105.5], "energy_meV_per_formula_unit": [0.0, 7.3, 21.5, 34.8, 42.1, 43.1, 38.3, 32.8, 45.1, 54.9, 45.8, 26.5, 15.4], "largest_force_left_eV_per_A": 0.04}}, "top": {"r²SCAN+rVV10": {"a_b_c_A": [5.199, 5.051, 5.057], "angles_deg": [88.9, 89.5, 89.2], "volume_per_cation_site_A3": 33.19, "by_element": {"Sc": {"coordination": 6.0, "bond_A": 2.125, "bader_charge_e": 2.12}, "Hf": {"coordination": 6.4, "bond_A": 2.116, "bader_charge_e": 2.73}, "Zr": {"coordination": 6.5, "bond_A": 2.134, "bader_charge_e": 2.69}, "O": {"coordination": 3.3, "bond_A": 2.126, "bader_charge_e": -1.36}}, "mean_anion_shifts_from_fluorite_A": {"tetragonal_along_a": 0.281, "polar_along_c": -0.127, "antipolar_along_c": 0.105}, "mean_stress_in_the_plane_GPa": -3.7}, "gap_eV": {"r²SCAN+rVV10": 4.31, "HSE06": 5.44}}}, "across the cation planes": {"motion": "The threefold oxygens go on through a plane of cations, by the Pbcm structure. That moves charge the opposite way to the other two routes.", "barrier_meV_per_formula_unit": {"r²SCAN+rVV10": 145.4, "r²SCAN": 155.9, "PBEsol": 146.4, "LDA": 143.7, "HSE06": 172.2, "r²SCAN+rVV10 in VASP": 147.6}, "polarisation_uC_per_cm2": {"r²SCAN+rVV10": 66.0, "r²SCAN": 67.1, "PBEsol": 65.8, "LDA": 65.9}, "steepest_slope_as_a_field_there_and_back_MV_per_cm": {"r²SCAN+rVV10": [16.8, 15.9], "r²SCAN": [17.3, 16.8], "PBEsol": [17.0, 16.4], "LDA": [18.0, 17.9]}, "reversed_state's_energy_meV_per_formula_unit": {"r²SCAN+rVV10": 5.8, "r²SCAN": 5.7, "PBEsol": 5.5, "LDA": 5.6}, "r²SCAN+rVV10": {"polarisation_normal_to_the_film_uC_per_cm2": 38.8, "anions'_mean_travel_against_the_cations_A": 0.688, "effective_charge_of_an_anion_over_that_travel_e": -2.02, "images": {"charge_switched_uC_per_cm2": [0.0, 7.3, 17.7, 31.2, 48.1, 67.2, 84.6, 100.7, 114.4, 124.7, 132.1], "energy_meV_per_formula_unit": [0.0, 8.0, 38.2, 83.6, 126.2, 145.4, 127.9, 84.7, 39.8, 13.0, 5.8], "largest_force_left_eV_per_A": 0.04}}, "top": {"r²SCAN+rVV10": {"a_b_c_A": [5.245, 4.981, 4.996], "angles_deg": [90.4, 89.6, 89.4], "volume_per_cation_site_A3": 32.63, "by_element": {"Sc": {"coordination": 5.4, "bond_A": 2.083, "bader_charge_e": 2.1}, "Hf": {"coordination": 6.1, "bond_A": 2.106, "bader_charge_e": 2.71}, "Zr": {"coordination": 6.1, "bond_A": 2.122, "bader_charge_e": 2.67}, "O": {"coordination": 3.1, "bond_A": 2.1, "bader_charge_e": -1.35}}, "mean_anion_shifts_from_fluorite_A": {"tetragonal_along_a": 0.353, "polar_along_c": 0.62, "antipolar_along_c": 0.62}, "mean_stress_in_the_plane_GPa": -2.3}, "gap_eV": {"r²SCAN+rVV10": 3.81, "HSE06": 4.9}}}}, "easiest_uniform_route": {"r²SCAN+rVV10": "by the tetragonal structure", "r²SCAN": "by the tetragonal structure", "PBEsol": "by the tetragonal structure", "LDA": "by the tetragonal structure", "HSE06": "by the tetragonal structure", "r²SCAN+rVV10 in VASP": "by the tetragonal structure"}, "lowest_free_path_found": {"search": "PET-MAD relaxed 14 paths, towards 3 reversed states. The one that was kept, by its r²SCAN+rVV10 top, began as the route across the cation planes, taken by single rows of oxygen. It has 9 high summits in PET-MAD, of which r²SCAN+rVV10 refined 1.", "barrier_meV_per_formula_unit": {"r²SCAN+rVV10": 35.4, "r²SCAN": 26.6, "PBEsol": 24.0, "LDA": 33.6, "HSE06": 24.2, "r²SCAN+rVV10 in VASP": 35.4}, "r²SCAN+rVV10": {"barrier_eV_per_cell": 1.13, "barrier_over_the_lowest_uniform_one": 0.75, "rows_of_oxygen_at_the_top": {"under a fifth of the way": 1, "on their way": 6, "over four fifths of the way": 1}}, "top": {"r²SCAN+rVV10": {"a_b_c_A": [5.182, 5.048, 5.157], "angles_deg": [87.9, 88.6, 89.4], "volume_per_cation_site_A3": 33.69, "by_element": {"Sc": {"coordination": 6.3, "bond_A": 2.129, "bader_charge_e": 2.11}, "Hf": {"coordination": 6.6, "bond_A": 2.113, "bader_charge_e": 2.71}, "Zr": {"coordination": 6.6, "bond_A": 2.131, "bader_charge_e": 2.68}, "O": {"coordination": 3.4, "bond_A": 2.12, "bader_charge_e": -1.35}}, "mean_anion_shifts_from_fluorite_A": {"tetragonal_along_a": 0.274, "polar_along_c": 0.682, "antipolar_along_c": 0.684}, "mean_stress_in_the_plane_GPa": -4.1}, "gap_eV": {"r²SCAN+rVV10": 4.21, "HSE06": 5.37}}}, "changes": {"from": "Hf0.5Zr0.5O2 with Sc on 6.25% of the cation sites and compensating vacancies on 1.56% of the O sites, as a (111) film at 0% biaxial strain", "the barrier to uniform reversal by the tetragonal structure, in meV per formula unit": {"r²SCAN+rVV10": -1.0, "r²SCAN": -3.7, "PBEsol": -1.5, "LDA": -2.3, "HSE06": -5.4, "methods_agree_on_the_sign": "too close to tell"}, "the barrier to uniform reversal with the layers changing roles, in meV per formula unit": {"r²SCAN+rVV10": 1.6, "r²SCAN": 1.5, "PBEsol": 1.3, "LDA": 1.3, "HSE06": 0.0, "methods_agree_on_the_sign": "too close to tell"}, "the barrier to uniform reversal across the cation planes, in meV per formula unit": {"r²SCAN+rVV10": -6.0, "r²SCAN": -5.2, "PBEsol": -5.6, "LDA": -8.3, "HSE06": -5.6, "methods_agree_on_the_sign": "yes"}, "the barrier on the lowest free path found, in meV per formula unit": {"r²SCAN+rVV10": -9.6, "r²SCAN": -19.2, "PBEsol": -18.9, "LDA": -5.1, "HSE06": -19.7, "methods_agree_on_the_sign": "yes", "note": "The two paths lead to different reversed states, by different routes, which the methods can rank differently. The two paths differ in kind, as only one has its rows in step at its top."}, "the polarisation that reverses by the tetragonal structure, in μC/cm²": {"r²SCAN+rVV10": 1.9, "r²SCAN": 1.9, "PBEsol": 1.7, "LDA": 1.6, "methods_agree_on_the_sign": "yes"}, "the polarisation that reverses across the cation planes, in μC/cm²": {"r²SCAN+rVV10": -0.8, "r²SCAN": -0.7, "PBEsol": -0.7, "LDA": -0.7, "methods_agree_on_the_sign": "yes"}}, "r²SCAN+rVV10_structure_at_the_top_by_the_tetragonal_structure": {"cell_A": [[10.441, 0.139, 0.076], [0.064, 10.118, 0.076], [0.064, 0.139, 10.122]], "fractional_positions": {"Sc": "0.9861 0.0061 0.0299; 0.2499 0.5164 0.2891", "Hf": "0.9946 0.0068 0.5249; 0.0058 0.2492 0.7768; 0.9928 0.5036 0.5237; 0.0076 0.7509 0.2703; 0.2376 0.2492 0.5210; 0.2385 0.7430 0.5251; 0.5068 0.2384 0.2818; 0.4951 0.2439 0.7702; 0.5123 0.5097 0.0123; 0.4929 0.4920 0.5149; 0.5034 0.7370 0.2744; 0.7669 0.0117 0.7794; 0.7353 0.2481 0.0344; 0.7442 0.2498 0.5355; 0.7412 0.7567 0.0306", "Zr": "0.0067 0.2512 0.2694; 0.9919 0.5086 0.0307; 0.0104 0.7478 0.7804; 0.2556 0.0060 0.2740; 0.2564 0.9951 0.7696; 0.2324 0.2280 0.0098; 0.2627 0.5030 0.7797; 0.2447 0.7445 0.0296; 0.4970 0.0002 0.0170; 0.4927 0.9953 0.5181; 0.5017 0.7461 0.7624; 0.7626 0.0079 0.2828; 0.7574 0.5055 0.2832; 0.7642 0.5138 0.7797; 0.7485 0.7536 0.5275", "O": "0.1362 0.1125 0.1450; 0.1043 0.1193 0.3931; 0.1466 0.1107 0.6400; 0.1054 0.1114 0.8950; 0.1069 0.3629 0.1204; 0.1563 0.3645 0.3770; 0.0826 0.3533 0.6194; 0.1648 0.3480 0.8602; 0.1415 0.6170 0.1500; 0.1039 0.6229 0.4001; 0.1485 0.6083 0.6460; 0.1113 0.6078 0.8981; 0.0876 0.8584 0.1226; 0.1627 0.8623 0.3773; 0.0896 0.8597 0.6266; 0.1702 0.8461 0.8700; 0.3860 0.1544 0.1432; 0.3551 0.1320 0.3972; 0.3974 0.1230 0.6468; 0.3534 0.1211 0.8907; 0.4040 0.3879 0.3685; 0.3411 0.3755 0.6328; 0.4040 0.3767 0.9060; 0.3947 0.6113 0.1506; 0.3569 0.6367 0.4022; 0.3997 0.6185 0.6491; 0.3631 0.6276 0.8993; 0.3364 0.8924 0.1239; 0.4131 0.8902 0.3704; 0.3441 0.8731 0.6281; 0.4150 0.8853 0.8761; 0.6379 0.1142 0.1580; 0.6099 0.1196 0.4107; 0.6464 0.1278 0.6636; 0.5977 0.1452 0.9124; 0.5746 0.3623 0.1388; 0.6527 0.3660 0.3922; 0.5879 0.3688 0.6425; 0.6619 0.3935 0.9036; 0.6465 0.6158 0.1488; 0.6044 0.6166 0.4014; 0.6506 0.6251 0.6516; 0.6111 0.6421 0.9006; 0.5802 0.8530 0.1276; 0.6586 0.8616 0.3772; 0.5944 0.8679 0.6318; 0.6615 0.8928 0.8959; 0.8864 0.1411 0.1482; 0.8557 0.1385 0.4013; 0.8987 0.1387 0.6459; 0.8491 0.1513 0.8942; 0.8392 0.3909 0.1316; 0.9093 0.3910 0.3794; 0.8361 0.3950 0.6300; 0.9210 0.4008 0.8753; 0.8925 0.6381 0.1512; 0.8544 0.6344 0.3993; 0.9015 0.6382 0.6477; 0.8587 0.6450 0.9015; 0.8356 0.8925 0.1320; 0.9141 0.8909 0.3800; 0.8377 0.8999 0.6248; 0.9179 0.8993 0.8716"}}, "notes_on_the_results": {"doubts": ["On the free path HSE06 has only a point at the r²SCAN+rVV10 top, and is much lower there. Its own top may lie elsewhere on that path and be higher."]}, "run_times": ["tighter r²SCAN+rVV10 relaxations of the phases in our DFT code, 6 runs (95 atoms): 73 to 91 s each on 8 vCPUs (Intel Xeon).", "one route's r²SCAN+rVV10 relaxations and elastic bands in our DFT code, with starts and steps from PET-MAD, 3 runs (95 atoms): 663 to 1,270 s each on 8 vCPUs (AMD EPYC, Intel Xeon).", "a search for paths with PET-MAD, and its r²SCAN+rVV10 saddles in our DFT code, 2 runs (95 atoms): 927 to 1,635 s each on 16 vCPUs (AMD EPYC, Intel Xeon).", "r²SCAN+rVV10 single points in our DFT code, with a search for lower electronic states and Bader charges (95 atoms): 1,404 s on 8 vCPUs (AMD EPYC).", "the phases, bands and saddle relaxed again in r²SCAN, in our DFT code, with steps from PET-MAD (95 atoms): 2,434 s on 8 vCPUs (Intel Xeon).", "tighter r²SCAN relaxations of the phases in our DFT code (95 atoms): 850 s on 8 vCPUs (Intel Xeon).", "r²SCAN single points in our DFT code, with a search for lower electronic states (95 atoms): 1,324 s on 8 vCPUs (AMD EPYC 9755).", "the phases, bands and saddle relaxed again in PBEsol, in our DFT code, with steps from PET-MAD (95 atoms): 2,348 s on 8 vCPUs (Intel Xeon).", "tighter PBEsol relaxations of the phases in our DFT code (95 atoms): 589 s on 8 vCPUs (Intel Xeon).", "PBEsol single points in our DFT code, with a search for lower electronic states (95 atoms): 817 s on 8 vCPUs (Intel Xeon).", "the phases, bands and saddle relaxed again in LDA, in our DFT code, with steps from PET-MAD (95 atoms): 4,568 s on 8 vCPUs (Intel Xeon).", "tighter LDA relaxations of the phases in our DFT code (95 atoms): 119 s on 8 vCPUs (AMD EPYC).", "LDA single points in our DFT code, with a search for lower electronic states (95 atoms): 625 s on 8 vCPUs (Intel Xeon).", "HSE06 single points in our DFT code, with a search for lower electronic states (95 atoms): 3,709 s on 16 vCPUs (Intel Xeon).", "r²SCAN+rVV10 single points in our DFT code, with a search for lower electronic states and Berry phases (95 atoms): 6,570 s on 8 vCPUs (Intel Xeon).", "r²SCAN single points in our DFT code, with a search for lower electronic states and Berry phases (95 atoms): 2,983 s on 8 vCPUs (AMD EPYC).", "PBEsol single points in our DFT code, with a search for lower electronic states and Berry phases (95 atoms): 1,175 s on 8 vCPUs (Intel Xeon).", "LDA single points in our DFT code, with a search for lower electronic states and Berry phases (95 atoms): 658 s on 8 vCPUs (Intel Xeon)."]}